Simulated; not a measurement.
{"material": "CuAl on AlGaAs₂(001)", "family": "metallic compounds on III–V and II–VI semiconductors", "design": {"semiconductor": "AlGaAs2", "face": "(001)", "contact": "CuAl"}, "name": "CuAl on AlGaAs₂(001)", "semiconductor": "AlGaAs2", "semiconductor_face": "(001)", "contact": "CuAl", "contact_structure": "relaxed from COD 9017528", "contact_space_group": "C2/m", "spin": "none, so any magnetic order is left out", "terminating_element": null, "segregated_element": null, "method": "Periodic cells of alternating semiconductor and contact, each with two interfaces and its own orientation of the contact, which takes the strain. The learned potential PET-MAD chose each cell's endings and arrangement. Our DFT code then relaxed all but the semiconductor's middle in r²SCAN (PAW, 480 eV). A barrier joins r²SCAN's Fermi level to the bulk's HSE06 band edges through the electrostatic potential in that middle, with spin–orbit coupling in the valence edge. It and the interface energy are means of the cell's two interfaces. The interface energy is against the bulk semiconductor and the strained contact, whose strain energy is the learned potential's, at the chemical potentials given, which are in the middle of any range that is left free, and against the pure element for any added atoms. That with no reservoir has each cell at the potentials that favour it least, of those that the two crystals allow with the difference between the two mixed elements held as given. A relaxation has settled once its forces are under 0.12 eV/Å and the next step promises under 0.03 eV, or once they are under 0.35 eV/Å and two steps have gained under 0.03 eV.", "check_against_measurements": {"summary": "This method failed its comparison with measurements on such contacts. Against 47 published barriers of cleanly laid contacts on III–V crystals, nearly all pure metals and two on an antimony-covered face, it was 0.30 eV off (root mean square), and 0.19 eV too low on average. The difference between two contacts on one crystal was 0.22 eV off, which is worse than the 0.17 eV of predicting none, though the difference between two semiconductors under one metal did beat that. These compounds, the ordered alloys and interface energies are unchecked. So these values are this method's, and aren't known to be a real contact's.", "properties": {}}, "notes": ["arsenic's chemical potential is against its layers as r²SCAN relaxed them, which lie much further apart than in grey arsenic", "every interface is clean and at 0 K; the search lets the outer 3 to 4 Å of each crystal mix, which for a reactive metal can take up most or all of the contact, as that may be only 11 Å thick", "the search is short and can miss the lowest arrangement, and the barriers have no image lowering or band bending", "the k-mesh is shifted to leave out the zone's centre, so states at a band's very edge aren't sampled; a negative barrier means that the Fermi level lies in the band, and its size is rough", "VASP supplied the band edges' small steps from the k-mesh to the true extrema, and the spin–orbit shift", "the two mixed elements' chemical potentials differ as the energies of formation of AlAs and GaAs do, or as nearly as the contact allows", "AlGaAs₂ is an ordered crystal, which stands for the alloy with equal parts", "a parent compound's calculated gap is 0.2 to 0.4 eV too narrow, so this crystal's is probably narrower than the real alloy's"], "caution": "Some of these results are doubtful; see the notes after them.", "electron_barrier_eV": 0.8, "hole_barrier_eV": 0.94, "hse06_band_gap_eV": 1.74, "interface_energy_J_per_m2": 0.96, "interface_energy_with_no_reservoir_J_per_m2": 0.98, "values_are": "means over the cells", "cells_without_a_result": 0, "barrier_standard_error_eV": 0.07, "barrier_standard_error_is": "from the 0.14 eV by which such a contact's cells usually scatter", "chemical_potentials_against_the_elements_eV": {"Al": -0.41, "Ga": -0.07, "As": -0.83, "Cu": -0.07}, "cells": [{"contact_face": "(20-1)", "contact_strains_percent": [0.6, -1.3], "area_angstrom2": 96.7, "formula": "Al73As48Cu60Ga30", "electron_barrier_eV": 0.77, "hole_barrier_eV": 0.96, "interface_energy_J_per_m2": 0.88, "rough_electron_barriers_at_the_semiconductors_upper_and_lower_faces_from_the_field_in_its_middle_eV": [0.66, 0.88], "k_mesh": [4, 2, 1], "largest_force_eV_per_angstrom": 0.041, "relaxation_settled": true, "thickest_mixed_layer_angstrom": 0.0, "contact_atoms": 108, "contact_atoms_over_3.6_angstrom_from_the_semiconductors": 73, "structure_from_the_learned_potential": {"lattice_angstrom": [[8.029, 0.0, 0.0], [0.0, 12.044, 0.0], [-0.019, 4.239, 39.137]], "species": ["Cu", "Cu", "Cu", "Cu", "Cu", "Cu", "Cu", "Cu", "Cu", "Cu", "Al", "Al", "Al", "Al", "Cu", "Cu", "Al", "Al", "Al", "Al", "Cu", "Cu", "Cu", "Cu", "Cu", "Cu", "Cu", "Cu", "Ga", "Ga", "Ga", "Ga", "Ga", "Ga", "As", "As", "As", "As", "As", "As", "Al", "Al", "Al", "Al", "Al", "Al", "As", "As", "As", "As", "As", "As", "Ga", "Ga", "Ga", "Ga", "Ga", "Ga", "As", "As", "As", "As", "As", "As", "Al", "Al", "Al", "Al", "Al", "Al", "As", "As", "As", "As", "As", "As", "Ga", "Ga", "Ga", "Ga", "Ga", "Ga", "As", "As", "As", "As", "As", "As", "Al", "Al", "Al", "Al", "Al", "Al", "As", "As", "As", "As", "As", "As", "Ga", "Ga", "Ga", "Ga", "Ga", "Ga", "As", "As", "As", "As", "As", "As", "Al", "Al", "Al", "Al", "Al", "Al", "As", "As", "As", "As", "As", "As", "Ga", "Ga", "Ga", "Ga", "Ga", "Ga", "Al", "Cu", "Cu", "Cu", "Cu", "Cu", "Cu", "Cu", "Cu", "Al", "Al", "Al", "Al", "Al", "Cu", "Al", "Cu", "Al", "Al", "Cu", "Cu", "Cu", "Cu", "Cu", "Cu", "Cu", "Cu", "Cu", "Cu", "Al", "Al", "Al", "Al", "Al", "Al", "Al", "Al", "Al", "Al", "Al", "Al", "Cu", "Cu", "Cu", "Cu", "Cu", "Cu", "Cu", "Cu", "Al", "Al", "Al", "Al", "Cu", "Cu", "Cu", "Cu", "Al", "Al", "Al", "Al", "Cu", "Cu", "Cu", "Cu", "Cu", "Cu", "Cu", "Cu", "Al", "Al", "Al", "Al", "Al", "Al", "Al", "Al", "Al", "Al", "Al", "Al"], "cartesian_positions_angstrom": [[0.02, 1.843, -16.657], [4.035, 1.843, -16.657], [4.036, 6.224, -16.64], [0.021, 6.224, -16.639], [6.041, 7.848, -16.597], [2.026, 7.848, -16.596], [6.043, 0.234, -16.559], [2.029, 0.235, -16.558], [2.027, 10.052, -15.346], [6.042, 10.052, -15.345], [4.035, 8.615, -15.33], [0.02, 8.615, -15.33], [0.021, 11.479, -15.299], [4.036, 11.478, -15.298], [4.038, 4.034, -15.262], [0.023, 4.033, -15.262], [2.03, 2.564, -15.228], [6.044, 2.564, -15.227], [2.03, 5.505, -15.187], [6.045, 5.505, -15.187], [0.022, 1.701, -14.084], [4.036, 1.699, -14.084], [0.02, 6.354, -14.054], [4.035, 6.352, -14.053], [2.026, 7.815, -13.946], [6.04, 7.815, -13.946], [2.027, 0.239, -13.92], [6.043, 0.24, -13.92], [3.994, 3.994, -12.856], [8.008, 4.002, -12.856], [4.031, 8.785, -12.638], [0.016, 8.782, -12.637], [0.016, 11.298, -12.622], [4.031, 11.302, -12.621], [1.991, 4.022, -11.4], [6.006, 4.022, -11.399], [2.022, 8.031, -11.341], [6.035, 8.031, -11.341], [2.02, 0.012, -11.33], [6.036, 0.012, -11.33], [6.021, 5.996, -9.946], [2.007, 5.996, -9.947], [2.006, 2.053, -9.94], [6.021, 2.053, -9.94], [2.014, 10.039, -9.897], [6.029, 10.039, -9.897], [8.03, 6.03, -8.536], [4.014, 6.03, -8.535], [4.014, 2.008, -8.532], [-0.0, 2.008, -8.531], [0.006, 10.039, -8.498], [4.02, 10.039, -8.498], [0.002, 4.02, -7.099], [4.016, 4.02, -7.099], [8.031, 0.008, -7.085], [0.002, 8.027, -7.086], [4.017, 0.008, -7.085], [4.017, 8.027, -7.085], [6.024, 0.004, -5.665], [6.024, 4.016, -5.674], [6.025, 8.026, -5.666], [2.01, 0.004, -5.666], [2.009, 4.016, -5.674], [2.01, 8.026, -5.666], [6.022, 10.037, -4.256], [6.022, 2.007, -4.256], [6.022, 6.022, -4.256], [2.007, 10.037, -4.256], [2.007, 2.007, -4.256], [2.007, 6.022, -4.256], [0.0, 10.037, -2.844], [0.0, 2.007, -2.844], [0.0, 6.022, -2.844], [4.015, 10.037, -2.844], [4.015, 2.007, -2.844], [4.015, 6.022, -2.844], [0.0, 0.0, -1.422], [8.029, 4.015, -1.422], [8.029, 8.029, -1.422], [4.015, 12.044, -1.422], [4.015, 4.015, -1.422], [4.015, 8.029, -1.422], [6.022, 0.0, 0.0], [6.022, 4.015, 0.0], [6.022, 8.029, 0.0], [2.007, 0.0, 0.0], [2.007, 4.015, 0.0], [2.007, 8.029, 0.0], [6.022, 10.037, 1.411], [6.022, 2.007, 1.411], [6.022, 6.022, 1.411], [2.007, 10.037, 1.411], [2.007, 2.007, 1.411], [2.007, 6.022, 1.411], [0.0, 10.037, 2.822], [0.0, 2.007, 2.822], [0.0, 6.022, 2.822], [4.015, 10.037, 2.822], [4.015, 2.007, 2.822], [4.015, 6.022, 2.822], [0.0, 0.0, 4.245], [8.029, 4.015, 4.245], [8.029, 8.029, 4.245], [4.015, 12.044, 4.245], [4.015, 4.015, 4.245], [4.015, 8.029, 4.245], [6.022, 0.058, 5.672], [6.023, 4.01, 5.692], [6.022, 7.968, 5.67], [2.007, 0.058, 5.691], [2.008, 4.007, 5.678], [2.008, 7.963, 5.689], [6.018, 10.036, 6.923], [2.004, 10.033, 6.951], [6.022, 5.988, 7.147], [2.007, 5.955, 7.157], [6.024, 2.035, 7.158], [2.008, 2.062, 7.167], [8.008, 10.024, 8.385], [4.026, 10.024, 8.39], [8.032, 5.948, 8.585], [4.012, 5.946, 8.586], [4.015, 2.054, 8.595], [8.033, 2.055, 8.597], [4.192, 8.074, 9.847], [7.869, 8.076, 9.846], [4.208, 11.96, 9.867], [7.858, 11.957, 9.868], [7.262, 4.022, 10.109], [4.776, 4.021, 10.108], [2.007, 10.038, 10.349], [3.978, 1.85, 11.264], [0.035, 1.852, 11.263], [2.009, 7.806, 11.304], [2.008, 0.225, 11.32], [0.031, 6.197, 11.326], [3.986, 6.201, 11.331], [6.027, 7.771, 11.426], [6.028, 0.264, 11.441], [6.022, 2.57, 12.529], [2.007, 2.554, 12.539], [4.015, 8.6, 12.581], [0.004, 8.601, 12.584], [2.008, 5.477, 12.59], [4.002, 4.015, 12.566], [6.023, 5.461, 12.589], [0.012, 4.015, 12.565], [4.013, 11.492, 12.614], [0.006, 11.489, 12.62], [6.022, 10.04, 12.671], [2.01, 10.036, 12.796], [4.021, 1.807, 13.887], [8.023, 1.807, 13.886], [2.008, 7.832, 13.942], [4.022, 6.214, 13.939], [8.024, 6.215, 13.937], [2.009, 0.186, 13.969], [6.022, 7.858, 13.966], [6.022, 0.172, 13.982], [2.006, 10.151, 15.276], [6.021, 10.136, 15.239], [4.014, 4.09, 15.136], [8.025, 4.091, 15.136], [8.037, 8.099, 15.435], [4.01, 8.1, 15.434], [2.008, 2.086, 15.394], [6.023, 2.084, 15.403], [6.021, 6.063, 15.652], [2.007, 6.059, 15.642], [8.024, 0.062, 15.67], [4.019, 0.061, 15.67], [8.031, 9.985, 16.917], [4.013, 9.985, 16.917], [2.007, 3.966, 16.861], [6.022, 3.966, 16.867], [2.009, 8.34, 16.945], [6.023, 8.346, 16.936], [4.014, 2.344, 16.929], [8.031, 2.344, 16.929], [2.008, 10.712, 18.229], [6.023, 10.709, 18.219], [4.016, 4.69, 18.182], [8.03, 4.69, 18.182], [2.007, 6.14, 18.226], [6.022, 6.14, 18.229], [4.015, 0.124, 18.24], [8.029, 0.124, 18.24], [8.03, 7.596, 18.28], [4.018, 7.596, 18.279], [2.009, 1.576, 18.249], [6.024, 1.576, 18.25], [8.03, 9.954, 19.56], [4.016, 9.955, 19.56], [2.008, 3.926, 19.506], [6.023, 3.926, 19.508], [2.009, 8.318, 19.586], [6.024, 8.319, 19.587], [4.015, 2.301, 19.579], [8.03, 2.301, 19.579], [4.013, 0.199, 20.805], [8.028, 0.199, 20.805], [6.022, 6.21, 20.804], [2.007, 6.21, 20.803], [2.009, 10.198, 21.059], [6.024, 10.2, 21.058], [4.016, 4.199, 21.03], [8.032, 4.199, 21.03], [8.028, 8.18, 21.306], [4.013, 8.18, 21.306], [2.007, 2.163, 21.264], [6.022, 2.163, 21.265]]}, "structure_relaxed_in_r2scan": {"lattice_angstrom": [[8.029, 0.0, 0.0], [0.0, 12.044, 0.0], [-0.017, 4.226, 39.194]], "species": ["Cu", "Cu", "Cu", "Cu", "Cu", "Cu", "Cu", "Cu", "Cu", "Cu", "Al", "Al", "Al", "Al", "Cu", "Cu", "Al", "Al", "Al", "Al", "Cu", "Cu", "Cu", "Cu", "Cu", "Cu", "Cu", "Cu", "Ga", "Ga", "Ga", "Ga", "Ga", "Ga", "As", "As", "As", "As", "As", "As", "Al", "Al", "Al", "Al", "Al", "Al", "As", "As", "As", "As", "As", "As", "Ga", "Ga", "Ga", "Ga", "Ga", "Ga", "As", "As", "As", "As", "As", "As", "Al", "Al", "Al", "Al", "Al", "Al", "As", "As", "As", "As", "As", "As", "Ga", "Ga", "Ga", "Ga", "Ga", "Ga", "As", "As", "As", "As", "As", "As", "Al", "Al", "Al", "Al", "Al", "Al", "As", "As", "As", "As", "As", "As", "Ga", "Ga", "Ga", "Ga", "Ga", "Ga", "As", "As", "As", "As", "As", "As", "Al", "Al", "Al", "Al", "Al", "Al", "As", "As", "As", "As", "As", "As", "Ga", "Ga", "Ga", "Ga", "Ga", "Ga", "Al", "Cu", "Cu", "Cu", "Cu", "Cu", "Cu", "Cu", "Cu", "Al", "Al", "Al", "Al", "Al", "Cu", "Al", "Cu", "Al", "Al", "Cu", "Cu", "Cu", "Cu", "Cu", "Cu", "Cu", "Cu", "Cu", "Cu", "Al", "Al", "Al", "Al", "Al", "Al", "Al", "Al", "Al", "Al", "Al", "Al", "Cu", "Cu", "Cu", "Cu", "Cu", "Cu", "Cu", "Cu", "Al", "Al", "Al", "Al", "Cu", "Cu", "Cu", "Cu", "Al", "Al", "Al", "Al", "Cu", "Cu", "Cu", "Cu", "Cu", "Cu", "Cu", "Cu", "Al", "Al", "Al", "Al", "Al", "Al", "Al", "Al", "Al", "Al", "Al", "Al"], "cartesian_positions_angstrom": [[0.017, 1.853, -16.699], [4.031, 1.853, -16.699], [4.032, 6.212, -16.662], [0.017, 6.211, -16.662], [6.039, 7.86, -16.641], [2.024, 7.861, -16.636], [6.039, 0.219, -16.564], [2.024, 0.222, -16.557], [2.023, 10.04, -15.357], [6.038, 10.04, -15.361], [4.032, 8.598, -15.338], [0.015, 8.598, -15.337], [0.015, 11.47, -15.304], [4.033, 11.47, -15.305], [4.034, 4.022, -15.314], [0.017, 4.022, -15.314], [2.025, 2.545, -15.268], [6.039, 2.542, -15.267], [2.025, 5.487, -15.252], [6.039, 5.487, -15.245], [0.016, 1.722, -14.12], [4.031, 1.721, -14.12], [0.017, 6.3, -14.077], [4.03, 6.3, -14.077], [2.023, 7.776, -13.98], [6.037, 7.775, -13.983], [2.023, 0.264, -13.924], [6.038, 0.26, -13.921], [4.008, 3.944, -12.877], [8.018, 3.946, -12.877], [4.029, 8.772, -12.646], [0.009, 8.77, -12.645], [0.012, 11.292, -12.617], [4.026, 11.293, -12.616], [2.001, 4.035, -11.406], [6.015, 4.033, -11.401], [2.018, 8.052, -11.307], [6.032, 8.055, -11.302], [2.016, 0.006, -11.305], [6.032, 0.003, -11.304], [6.023, 6.007, -9.951], [2.009, 6.006, -9.953], [2.008, 2.058, -9.952], [6.023, 2.056, -9.95], [2.013, 10.045, -9.874], [6.028, 10.045, -9.87], [8.031, 6.03, -8.526], [4.015, 6.03, -8.526], [4.015, 2.019, -8.525], [0.001, 2.019, -8.525], [0.006, 10.046, -8.471], [4.019, 10.046, -8.471], [0.001, 4.024, -7.1], [4.016, 4.023, -7.1], [8.032, 0.019, -7.084], [0.002, 8.025, -7.085], [4.016, 0.019, -7.084], [4.016, 8.025, -7.085], [6.024, 0.008, -5.664], [6.023, 4.016, -5.672], [6.024, 8.025, -5.664], [2.009, 0.008, -5.663], [2.008, 4.016, -5.672], [2.009, 8.025, -5.664], [6.022, 10.037, -4.256], [6.022, 2.007, -4.256], [6.022, 6.022, -4.256], [2.007, 10.037, -4.256], [2.007, 2.007, -4.256], [2.007, 6.022, -4.256], [0.0, 10.037, -2.844], [0.0, 2.007, -2.844], [0.0, 6.022, -2.844], [4.015, 10.037, -2.844], [4.015, 2.007, -2.844], [4.015, 6.022, -2.844], [0.0, 0.0, -1.422], [8.029, 4.015, -1.422], [8.029, 8.029, -1.422], [4.015, 12.044, -1.422], [4.015, 4.015, -1.422], [4.015, 8.029, -1.422], [6.022, 0.0, 0.0], [6.022, 4.015, 0.0], [6.022, 8.029, 0.0], [2.007, 0.0, 0.0], [2.007, 4.015, 0.0], [2.007, 8.029, 0.0], [6.022, 10.037, 1.411], [6.022, 2.007, 1.411], [6.022, 6.022, 1.411], [2.007, 10.037, 1.411], [2.007, 2.007, 1.411], [2.007, 6.022, 1.411], [0.0, 10.037, 2.822], [0.0, 2.007, 2.822], [0.0, 6.022, 2.822], [4.015, 10.037, 2.822], [4.015, 2.007, 2.822], [4.015, 6.022, 2.822], [0.0, 0.0, 4.245], [8.029, 4.015, 4.245], [8.029, 8.029, 4.245], [4.015, 12.044, 4.245], [4.015, 4.015, 4.245], [4.015, 8.029, 4.245], [6.022, 0.059, 5.663], [6.022, 4.004, 5.668], [6.022, 7.981, 5.652], [2.007, 0.052, 5.68], [2.008, 4.001, 5.66], [2.007, 7.974, 5.674], [6.021, 10.04, 6.93], [2.006, 10.035, 6.972], [6.022, 5.991, 7.114], [2.007, 5.958, 7.127], [6.022, 2.037, 7.158], [2.007, 2.054, 7.158], [8.004, 10.03, 8.405], [4.038, 10.03, 8.406], [8.03, 5.954, 8.516], [4.014, 5.954, 8.515], [4.01, 2.063, 8.57], [8.035, 2.064, 8.569], [4.128, 8.042, 9.831], [7.92, 8.043, 9.83], [4.171, 11.987, 9.871], [7.88, 11.988, 9.87], [7.262, 4.05, 10.077], [4.782, 4.05, 10.077], [2.009, 10.039, 10.384], [3.984, 1.893, 11.267], [0.031, 1.893, 11.268], [2.008, 7.812, 11.318], [2.008, 0.233, 11.338], [0.018, 6.201, 11.366], [3.997, 6.202, 11.368], [6.023, 7.789, 11.415], [6.024, 0.27, 11.445], [6.022, 2.573, 12.568], [2.008, 2.574, 12.547], [4.02, 8.601, 12.566], [-0.003, 8.601, 12.566], [2.008, 5.492, 12.6], [4.013, 4.028, 12.574], [6.023, 5.484, 12.636], [0.002, 4.028, 12.574], [4.016, 11.501, 12.6], [0.001, 11.5, 12.602], [6.023, 10.049, 12.654], [2.009, 10.038, 12.801], [4.017, 1.817, 13.878], [8.028, 1.817, 13.878], [2.008, 7.847, 13.924], [4.018, 6.203, 13.962], [8.027, 6.203, 13.962], [2.008, 0.172, 13.97], [6.023, 7.878, 13.952], [6.023, 0.159, 13.986], [2.008, 10.152, 15.297], [6.023, 10.132, 15.244], [4.022, 4.086, 15.146], [8.022, 4.086, 15.146], [8.039, 8.099, 15.444], [4.006, 8.1, 15.444], [2.008, 2.073, 15.403], [6.023, 2.078, 15.406], [6.022, 6.05, 15.637], [2.008, 6.059, 15.631], [8.022, 0.061, 15.675], [4.022, 0.06, 15.674], [8.03, 9.995, 16.935], [4.015, 9.995, 16.935], [2.008, 3.976, 16.833], [6.022, 3.969, 16.854], [2.008, 8.326, 16.96], [6.023, 8.326, 16.942], [4.012, 2.324, 16.95], [8.033, 2.324, 16.95], [2.008, 10.696, 18.246], [6.023, 10.688, 18.241], [4.016, 4.651, 18.175], [8.029, 4.651, 18.175], [2.008, 6.131, 18.238], [6.022, 6.134, 18.232], [4.018, 0.123, 18.263], [8.027, 0.123, 18.264], [8.029, 7.603, 18.286], [4.016, 7.603, 18.286], [2.008, 1.596, 18.263], [6.023, 1.601, 18.259], [8.031, 9.962, 19.577], [4.014, 9.962, 19.577], [2.008, 3.928, 19.488], [6.023, 3.932, 19.499], [2.008, 8.3, 19.606], [6.022, 8.295, 19.609], [4.014, 2.285, 19.618], [8.031, 2.285, 19.618], [4.015, 0.202, 20.856], [8.03, 0.202, 20.857], [6.022, 6.193, 20.831], [2.007, 6.196, 20.835], [2.008, 10.19, 21.078], [6.023, 10.191, 21.072], [4.014, 4.191, 21.057], [8.032, 4.191, 21.057], [8.027, 8.162, 21.303], [4.016, 8.162, 21.303], [2.008, 2.17, 21.296], [6.022, 2.168, 21.294]]}}, {"contact_face": "(001)", "contact_strains_percent": [0.5, -1.3], "area_angstrom2": 96.7, "formula": "Al80As48Cu62Ga32", "electron_barrier_eV": 0.71, "hole_barrier_eV": 1.03, "interface_energy_J_per_m2": 0.97, "rough_electron_barriers_at_the_semiconductors_upper_and_lower_faces_from_the_field_in_its_middle_eV": [0.86, 0.57], "k_mesh": [4, 2, 1], "largest_force_eV_per_angstrom": 0.059, "relaxation_settled": true, "thickest_mixed_layer_angstrom": 0.5, "contact_atoms": 118, "contact_atoms_over_3.6_angstrom_from_the_semiconductors": 82, "structure_from_the_learned_potential": {"lattice_angstrom": [[8.029, 0.0, 0.0], [0.0, 12.044, 0.0], [-0.062, -2.168, 40.789]], "species": ["Al", "Al", "Al", "Al", "Cu", "Cu", "Cu", "Cu", "Cu", "Cu", "Cu", "Cu", "Al", "Al", "Al", "Al", "Cu", "Cu", "Cu", "Cu", "Cu", "Cu", "Cu", "Al", "Al", "Cu", "Al", "Al", "Cu", "Ga", "Ga", "Cu", "Ga", "Ga", "Ga", "Ga", "As", "As", "As", "As", "As", "As", "Al", "Al", "Al", "Al", "Al", "Al", "As", "As", "As", "As", "As", "As", "Ga", "Ga", "Ga", "Ga", "Ga", "Ga", "As", "As", "As", "As", "As", "As", "Al", "Al", "Al", "Al", "Al", "Al", "As", "As", "As", "As", "As", "As", "Ga", "Ga", "Ga", "Ga", "Ga", "Ga", "As", "As", "As", "As", "As", "As", "Al", "Al", "Al", "Al", "Al", "Al", "As", "As", "As", "As", "As", "As", "Ga", "Ga", "Ga", "Ga", "Ga", "Ga", "As", "As", "As", "As", "As", "As", "Al", "Al", "Al", "Al", "Al", "Al", "As", "As", "As", "As", "As", "As", "Ga", "Ga", "Ga", "Ga", "Ga", "Ga", "Cu", "Ga", "Ga", "Cu", "Cu", "Cu", "Al", "Al", "Al", "Al", "Al", "Cu", "Cu", "Al", "Al", "Al", "Cu", "Cu", "Cu", "Cu", "Cu", "Cu", "Al", "Al", "Al", "Al", "Cu", "Cu", "Cu", "Cu", "Cu", "Cu", "Cu", "Cu", "Al", "Al", "Al", "Al", "Al", "Al", "Al", "Al", "Cu", "Cu", "Cu", "Cu", "Al", "Al", "Al", "Al", "Al", "Al", "Al", "Al", "Cu", "Cu", "Cu", "Cu", "Cu", "Cu", "Cu", "Cu", "Al", "Al", "Al", "Al", "Cu", "Cu", "Cu", "Cu", "Cu", "Cu", "Cu", "Cu", "Al", "Al", "Al", "Al", "Al", "Al", "Al", "Al", "Cu", "Cu", "Cu", "Cu", "Al", "Al", "Al", "Al"], "cartesian_positions_angstrom": [[8.01, 9.557, -16.971], [4.043, 9.558, -16.969], [2.012, 3.587, -16.862], [6.026, 3.577, -16.861], [6.025, 8.023, -16.738], [2.011, 8.034, -16.728], [4.016, 2.04, -16.747], [0.007, 2.041, -16.746], [2.011, 10.531, -15.913], [6.027, 10.603, -15.754], [0.006, 4.54, -15.571], [4.015, 4.542, -15.571], [0.035, 12.019, -15.463], [3.987, 12.018, -15.463], [6.027, 6.047, -15.274], [2.011, 6.043, -15.27], [6.025, 1.513, -15.303], [2.011, 1.535, -15.269], [4.013, 7.614, -15.173], [0.008, 7.614, -15.174], [8.014, 9.972, -14.274], [4.042, 9.973, -14.271], [6.025, 3.861, -14.175], [6.027, 8.645, -14.151], [2.013, 8.67, -14.127], [2.01, 3.84, -14.119], [3.987, 2.348, -14.116], [0.035, 2.348, -14.114], [2.011, 11.322, -13.672], [4.02, 4.925, -12.893], [0.008, 4.924, -12.893], [6.023, 1.818, -12.767], [7.9, 12.044, -12.75], [4.151, 0.001, -12.751], [0.008, 7.394, -12.675], [4.013, 7.396, -12.673], [2.015, 4.09, -11.5], [6.03, 4.073, -11.482], [2.01, 8.062, -11.322], [6.026, 8.008, -11.317], [2.011, 0.04, -11.322], [6.025, 11.946, -11.183], [2.01, 2.108, -10.019], [6.026, 2.064, -9.944], [2.008, 6.012, -9.945], [2.008, 10.088, -9.922], [6.023, 5.99, -9.892], [6.023, 9.933, -9.807], [4.001, 2.048, -8.567], [0.02, 2.048, -8.565], [0.013, 6.01, -8.52], [4.004, 6.011, -8.521], [0.028, 10.02, -8.488], [3.989, 10.021, -8.488], [0.003, 0.031, -7.108], [4.016, 0.031, -7.108], [0.006, 4.016, -7.08], [4.013, 4.017, -7.081], [0.009, 8.008, -7.068], [4.008, 8.008, -7.068], [6.024, 0.011, -5.688], [6.024, 4.013, -5.672], [6.024, 8.026, -5.668], [2.01, 0.009, -5.685], [2.01, 4.012, -5.666], [2.009, 8.023, -5.657], [6.022, 10.037, -4.256], [6.022, 2.007, -4.256], [6.022, 6.022, -4.256], [2.007, 10.037, -4.256], [2.007, 2.007, -4.256], [2.007, 6.022, -4.256], [0.0, 10.037, -2.844], [0.0, 2.007, -2.844], [0.0, 6.022, -2.844], [4.015, 10.037, -2.844], [4.015, 2.007, -2.844], [4.015, 6.022, -2.844], [0.0, 0.0, -1.422], [8.029, 4.015, -1.422], [8.029, 8.029, -1.422], [4.015, 12.044, -1.422], [4.015, 4.015, -1.422], [4.015, 8.029, -1.422], [6.022, 0.0, 0.0], [6.022, 4.015, 0.0], [6.022, 8.029, 0.0], [2.007, 0.0, 0.0], [2.007, 4.015, 0.0], [2.007, 8.029, 0.0], [6.022, 10.037, 1.411], [6.022, 2.007, 1.411], [6.022, 6.022, 1.411], [2.007, 10.037, 1.411], [2.007, 2.007, 1.411], [2.007, 6.022, 1.411], [0.0, 10.037, 2.822], [0.0, 2.007, 2.822], [0.0, 6.022, 2.822], [4.015, 10.037, 2.822], [4.015, 2.007, 2.822], [4.015, 6.022, 2.822], [0.0, 0.0, 4.245], [8.029, 4.015, 4.245], [8.029, 8.029, 4.245], [4.015, 12.044, 4.245], [4.015, 4.015, 4.245], [4.015, 8.029, 4.245], [6.022, 0.036, 5.636], [6.022, 4.02, 5.662], [6.02, 7.98, 5.688], [2.01, 0.026, 5.675], [2.007, 4.036, 5.703], [2.01, 7.96, 5.71], [5.938, 10.059, 6.968], [2.026, 10.021, 7.006], [6.015, 2.03, 7.061], [2.019, 2.036, 7.108], [6.032, 5.968, 7.142], [2.021, 5.985, 7.224], [7.988, 10.093, 8.317], [3.999, 10.055, 8.439], [8.012, 2.071, 8.489], [4.031, 2.021, 8.499], [7.997, 5.918, 8.67], [4.072, 5.911, 8.67], [7.235, 8.11, 9.66], [4.734, 8.115, 9.726], [7.576, 0.087, 9.806], [4.247, 0.002, 9.865], [4.57, 3.819, 10.132], [7.402, 3.83, 10.158], [0.827, 10.032, 10.571], [1.98, 0.194, 11.108], [1.951, 7.811, 11.099], [0.004, 6.162, 11.22], [3.88, 6.201, 11.221], [5.961, 0.073, 11.464], [1.93, 2.62, 11.943], [5.969, 2.483, 11.989], [4.2, 8.578, 12.204], [7.685, 8.532, 12.218], [5.96, 5.587, 12.579], [3.95, 4.024, 12.564], [7.972, 4.025, 12.602], [7.964, 11.482, 12.668], [3.976, 11.502, 12.664], [1.95, 5.486, 12.651], [1.969, 10.013, 12.749], [5.959, 10.124, 13.045], [1.952, 0.479, 13.735], [7.955, 6.472, 13.773], [3.974, 6.466, 13.784], [5.97, 0.524, 13.835], [3.949, 2.02, 13.95], [7.98, 2.017, 13.963], [1.947, 8.014, 14.043], [5.95, 8.034, 14.215], [5.961, 3.552, 14.26], [1.95, 3.487, 14.314], [3.927, 9.537, 14.456], [7.989, 9.525, 14.467], [7.98, 12.042, 15.328], [1.948, 5.972, 15.307], [3.95, 12.046, 15.328], [5.963, 5.961, 15.343], [7.97, 4.464, 15.492], [1.946, 10.537, 15.553], [3.958, 4.458, 15.493], [5.963, 10.562, 15.634], [7.998, 7.514, 16.06], [1.952, 1.527, 16.014], [3.915, 7.518, 16.06], [5.958, 1.579, 16.023], [1.947, 3.954, 16.862], [3.94, 9.998, 16.924], [5.963, 3.966, 16.871], [7.981, 10.0, 16.929], [1.944, 6.383, 17.729], [3.955, 0.409, 17.724], [5.961, 6.397, 17.732], [7.969, 0.41, 17.724], [1.948, 9.449, 18.263], [3.956, 3.444, 18.235], [5.962, 9.454, 18.253], [7.972, 3.444, 18.236], [1.948, 1.953, 18.433], [3.954, 7.952, 18.452], [5.964, 1.955, 18.434], [7.97, 7.952, 18.453], [1.949, 4.407, 19.42], [3.956, 10.457, 19.406], [5.963, 4.406, 19.424], [7.969, 10.457, 19.406], [1.948, 11.974, 19.695], [3.956, 5.918, 19.709], [5.963, 11.974, 19.696], [7.969, 5.918, 19.71], [1.948, 7.427, 19.98], [3.956, 1.446, 19.991], [5.962, 7.433, 19.976], [7.971, 1.446, 19.992], [1.949, 9.928, 20.918], [3.957, 3.9, 20.991], [5.964, 9.931, 20.924], [7.971, 3.9, 20.991], [1.95, 2.406, 21.184], [3.959, 8.436, 21.13], [5.965, 2.404, 21.186], [7.97, 8.436, 21.13], [1.947, 5.431, 21.686], [3.958, 11.498, 21.66], [5.961, 5.438, 21.684], [7.966, 11.498, 21.66], [3.956, 1.902, 22.554], [5.964, 7.899, 22.466], [7.971, 1.902, 22.555], [1.949, 7.889, 22.452], [3.95, 4.286, 23.437], [5.963, 10.327, 23.323], [7.972, 4.286, 23.438], [1.948, 10.363, 23.301]]}, "structure_relaxed_in_r2scan": {"lattice_angstrom": [[8.029, 0.0, 0.0], [0.0, 12.044, 0.0], [-0.058, -2.111, 40.84]], "species": ["Al", "Al", "Al", "Al", "Cu", "Cu", "Cu", "Cu", "Cu", "Cu", "Cu", "Cu", "Al", "Al", "Al", "Al", "Cu", "Cu", "Cu", "Cu", "Cu", "Cu", "Cu", "Al", "Al", "Cu", "Al", "Al", "Cu", "Ga", "Ga", "Cu", "Ga", "Ga", "Ga", "Ga", "As", "As", "As", "As", "As", "As", "Al", "Al", "Al", "Al", "Al", "Al", "As", "As", "As", "As", "As", "As", "Ga", "Ga", "Ga", "Ga", "Ga", "Ga", "As", "As", "As", "As", "As", "As", "Al", "Al", "Al", "Al", "Al", "Al", "As", "As", "As", "As", "As", "As", "Ga", "Ga", "Ga", "Ga", "Ga", "Ga", "As", "As", "As", "As", "As", "As", "Al", "Al", "Al", "Al", "Al", "Al", "As", "As", "As", "As", "As", "As", "Ga", "Ga", "Ga", "Ga", "Ga", "Ga", "As", "As", "As", "As", "As", "As", "Al", "Al", "Al", "Al", "Al", "Al", "As", "As", "As", "As", "As", "As", "Ga", "Ga", "Ga", "Ga", "Ga", "Ga", "Cu", "Ga", "Ga", "Cu", "Cu", "Cu", "Al", "Al", "Al", "Al", "Al", "Cu", "Cu", "Al", "Al", "Al", "Cu", "Cu", "Cu", "Cu", "Cu", "Cu", "Al", "Al", "Al", "Al", "Cu", "Cu", "Cu", "Cu", "Cu", "Cu", "Cu", "Cu", "Al", "Al", "Al", "Al", "Al", "Al", "Al", "Al", "Cu", "Cu", "Cu", "Cu", "Al", "Al", "Al", "Al", "Al", "Al", "Al", "Al", "Cu", "Cu", "Cu", "Cu", "Cu", "Cu", "Cu", "Cu", "Al", "Al", "Al", "Al", "Cu", "Cu", "Cu", "Cu", "Cu", "Cu", "Cu", "Cu", "Al", "Al", "Al", "Al", "Al", "Al", "Al", "Al", "Cu", "Cu", "Cu", "Cu", "Al", "Al", "Al", "Al"], "cartesian_positions_angstrom": [[8.007, 9.556, -16.967], [4.04, 9.556, -16.966], [2.009, 3.591, -16.851], [6.024, 3.584, -16.852], [6.023, 8.022, -16.783], [2.008, 8.026, -16.772], [4.014, 2.039, -16.774], [0.003, 2.039, -16.774], [2.009, 10.517, -15.949], [6.024, 10.589, -15.762], [0.008, 4.568, -15.581], [4.01, 4.568, -15.584], [0.031, 12.012, -15.491], [3.986, 12.012, -15.492], [6.023, 6.054, -15.31], [2.01, 6.046, -15.301], [6.024, 1.492, -15.31], [2.009, 1.518, -15.288], [4.006, 7.611, -15.186], [0.012, 7.611, -15.187], [8.007, 9.967, -14.278], [4.042, 9.967, -14.278], [6.024, 3.848, -14.227], [6.024, 8.613, -14.172], [2.01, 8.658, -14.141], [2.01, 3.83, -14.148], [3.981, 2.341, -14.146], [0.037, 2.341, -14.144], [2.01, 11.331, -13.716], [4.025, 4.883, -12.853], [0.001, 4.883, -12.853], [6.023, 1.799, -12.799], [7.901, 12.024, -12.775], [4.15, -0.022, -12.777], [0.013, 7.342, -12.7], [4.006, 7.342, -12.7], [2.012, 4.097, -11.448], [6.028, 4.059, -11.424], [2.009, 8.069, -11.336], [6.024, 8.013, -11.344], [2.011, 0.055, -11.324], [6.025, 11.976, -11.183], [2.01, 2.105, -10.015], [6.025, 2.066, -9.915], [2.009, 6.029, -9.941], [2.009, 10.093, -9.945], [6.024, 6.002, -9.897], [6.024, 9.938, -9.839], [3.994, 2.046, -8.543], [0.026, 2.045, -8.543], [0.012, 6.028, -8.505], [4.006, 6.028, -8.506], [0.024, 10.028, -8.492], [3.993, 10.028, -8.492], [0.003, 0.027, -7.109], [4.015, 0.027, -7.11], [0.006, 4.022, -7.086], [4.012, 4.022, -7.086], [0.008, 8.021, -7.074], [4.01, 8.021, -7.074], [6.023, 0.008, -5.685], [6.023, 4.015, -5.671], [6.023, 8.03, -5.666], [2.009, 0.006, -5.681], [2.009, 4.016, -5.665], [2.008, 8.027, -5.657], [6.022, 10.037, -4.256], [6.022, 2.007, -4.256], [6.022, 6.022, -4.256], [2.007, 10.037, -4.256], [2.007, 2.007, -4.256], [2.007, 6.022, -4.256], [0.0, 10.037, -2.844], [0.0, 2.007, -2.844], [0.0, 6.022, -2.844], [4.015, 10.037, -2.844], [4.015, 2.007, -2.844], [4.015, 6.022, -2.844], [0.0, 0.0, -1.422], [8.029, 4.015, -1.422], [8.029, 8.029, -1.422], [4.015, 12.044, -1.422], [4.015, 4.015, -1.422], [4.015, 8.029, -1.422], [6.022, 0.0, 0.0], [6.022, 4.015, 0.0], [6.022, 8.029, 0.0], [2.007, 0.0, 0.0], [2.007, 4.015, 0.0], [2.007, 8.029, 0.0], [6.022, 10.037, 1.411], [6.022, 2.007, 1.411], [6.022, 6.022, 1.411], [2.007, 10.037, 1.411], [2.007, 2.007, 1.411], [2.007, 6.022, 1.411], [0.0, 10.037, 2.822], [0.0, 2.007, 2.822], [0.0, 6.022, 2.822], [4.015, 10.037, 2.822], [4.015, 2.007, 2.822], [4.015, 6.022, 2.822], [0.0, 0.0, 4.245], [8.029, 4.015, 4.245], [8.029, 8.029, 4.245], [4.015, 12.044, 4.245], [4.015, 4.015, 4.245], [4.015, 8.029, 4.245], [6.02, 0.027, 5.634], [6.02, 4.018, 5.638], [6.018, 7.99, 5.674], [2.009, 0.028, 5.666], [2.007, 4.039, 5.681], [2.008, 7.975, 5.691], [5.932, 10.054, 6.995], [2.021, 10.028, 7.018], [6.011, 2.029, 7.064], [2.019, 2.044, 7.106], [6.024, 5.968, 7.119], [2.013, 5.989, 7.202], [7.99, 10.1, 8.33], [3.986, 10.06, 8.455], [8.017, 2.093, 8.477], [4.025, 2.039, 8.498], [7.992, 5.918, 8.602], [4.059, 5.908, 8.6], [7.227, 8.076, 9.669], [4.725, 8.083, 9.715], [7.637, 0.112, 9.827], [4.232, 0.02, 9.886], [4.586, 3.855, 10.119], [7.4, 3.865, 10.14], [0.787, 10.008, 10.593], [1.98, 0.183, 11.132], [1.963, 7.815, 11.132], [0.01, 6.159, 11.213], [3.89, 6.18, 11.212], [5.98, 0.08, 11.454], [1.934, 2.611, 11.931], [5.975, 2.462, 11.972], [4.246, 8.534, 12.196], [7.639, 8.486, 12.205], [5.963, 5.601, 12.57], [3.963, 4.003, 12.558], [7.966, 4.01, 12.592], [7.968, 11.44, 12.648], [3.991, 11.478, 12.629], [1.952, 5.47, 12.638], [1.998, 9.998, 12.72], [5.962, 10.098, 13.0], [1.958, 0.425, 13.726], [7.967, 6.451, 13.784], [3.964, 6.442, 13.791], [5.974, 0.46, 13.833], [3.957, 1.989, 13.935], [7.983, 1.985, 13.936], [1.95, 8.007, 14.043], [5.953, 8.026, 14.23], [5.963, 3.551, 14.238], [1.954, 3.483, 14.301], [3.924, 9.542, 14.473], [7.999, 9.523, 14.482], [7.988, 12.029, 15.345], [1.951, 5.968, 15.34], [3.95, 12.034, 15.347], [5.965, 5.955, 15.363], [7.97, 4.458, 15.455], [1.948, 10.519, 15.548], [3.961, 4.457, 15.458], [5.965, 10.54, 15.603], [8.0, 7.505, 16.067], [1.955, 1.516, 16.001], [3.919, 7.507, 16.063], [5.969, 1.56, 16.003], [1.95, 3.952, 16.845], [3.945, 10.0, 16.937], [5.966, 3.956, 16.855], [7.983, 9.997, 16.939], [1.947, 6.389, 17.747], [3.96, 0.417, 17.733], [5.966, 6.4, 17.747], [7.975, 0.418, 17.734], [1.949, 9.446, 18.286], [3.957, 3.444, 18.239], [5.964, 9.45, 18.27], [7.973, 3.446, 18.239], [1.951, 1.953, 18.408], [3.959, 7.95, 18.442], [5.968, 1.955, 18.407], [7.968, 7.949, 18.445], [1.95, 4.388, 19.404], [3.957, 10.449, 19.402], [5.965, 4.383, 19.41], [7.972, 10.448, 19.403], [1.951, 11.984, 19.723], [3.958, 5.925, 19.727], [5.965, 11.982, 19.712], [7.971, 5.924, 19.727], [1.95, 7.451, 20.012], [3.958, 1.471, 20.007], [5.965, 7.458, 20.01], [7.976, 1.473, 20.008], [1.95, 9.943, 20.963], [3.959, 3.914, 21.038], [5.965, 9.946, 20.969], [7.97, 3.915, 21.04], [1.95, 2.418, 21.192], [3.962, 8.452, 21.143], [5.966, 2.415, 21.195], [7.968, 8.45, 21.144], [1.949, 5.443, 21.69], [3.967, 11.504, 21.673], [5.966, 5.451, 21.688], [7.964, 11.506, 21.674], [3.958, 1.921, 22.571], [5.965, 7.922, 22.496], [7.973, 1.921, 22.571], [1.951, 7.907, 22.469], [3.959, 4.33, 23.465], [5.966, 10.359, 23.348], [7.97, 4.328, 23.465], [1.951, 10.405, 23.322]]}}, {"contact_face": "(111)", "contact_strains_percent": [1.2, -0.5], "area_angstrom2": 96.7, "formula": "Al63As48Cu48Ga32", "electron_barrier_eV": 0.83, "hole_barrier_eV": 0.91, "interface_energy_J_per_m2": 0.96, "k_mesh": [4, 2, 1], "largest_force_eV_per_angstrom": 0.048, "relaxation_settled": true, "thickest_mixed_layer_angstrom": 1.0, "contact_atoms": 87, "contact_atoms_over_3.6_angstrom_from_the_semiconductors": 49, "structure_from_the_learned_potential": {"lattice_angstrom": [[-8.029, 0.0, 0.0], [-4.015, -12.044, 0.0], [-0.243, 3.972, 36.923]], "species": ["Cu", "Cu", "Cu", "Cu", "Cu", "Cu", "Cu", "Cu", "Al", "Al", "Al", "Al", "Cu", "Al", "Al", "Al", "Cu", "Al", "Al", "Al", "Cu", "Cu", "Cu", "Cu", "Cu", "Cu", "Cu", "Cu", "Ga", "Ga", "Ga", "Ga", "Ga", "Ga", "Ga", "As", "As", "As", "As", "As", "As", "Al", "Al", "Al", "Al", "Al", "Al", "As", "As", "As", "As", "As", "As", "Ga", "Ga", "Ga", "Ga", "Ga", "Ga", "As", "As", "As", "As", "As", "As", "Al", "Al", "Al", "Al", "Al", "Al", "As", "As", "As", "As", "As", "As", "Ga", "Ga", "Ga", "Ga", "Ga", "Ga", "As", "As", "As", "As", "As", "As", "Al", "Al", "Al", "Al", "Al", "Al", "As", "As", "As", "As", "As", "As", "Ga", "Ga", "Ga", "Ga", "Ga", "Ga", "As", "As", "As", "As", "As", "As", "Al", "Al", "Al", "Al", "Al", "Al", "As", "As", "As", "As", "As", "As", "Ga", "Ga", "Ga", "Ga", "Ga", "Ga", "Cu", "Cu", "Cu", "Cu", "Cu", "Cu", "Cu", "Cu", "Ga", "Al", "Cu", "Al", "Al", "Al", "Al", "Al", "Cu", "Al", "Al", "Al", "Cu", "Cu", "Cu", "Cu", "Cu", "Cu", "Cu", "Cu", "Al", "Al", "Al", "Al", "Al", "Al", "Cu", "Cu", "Al", "Al", "Al", "Al", "Cu", "Cu", "Cu", "Cu", "Cu", "Cu", "Cu", "Cu", "Al", "Al", "Al", "Al", "Al", "Al", "Cu", "Cu", "Al", "Al", "Al", "Al"], "cartesian_positions_angstrom": [[-4.054, -2.188, -17.181], [-10.048, -8.227, -17.14], [-2.087, -4.039, -17.11], [-8.13, -10.053, -17.088], [-3.889, -10.015, -16.914], [-5.904, -4.03, -16.905], [-3.932, -5.915, -16.898], [-10.005, -11.882, -16.877], [-6.263, -6.39, -16.002], [-0.338, -0.271, -15.991], [-3.819, -0.048, -15.669], [-6.173, -9.845, -15.552], [-2.108, -2.02, -15.57], [-8.252, -3.85, -15.528], [-6.023, -2.059, -15.532], [-9.912, -6.167, -15.488], [-8.1, -8.07, -15.478], [-3.961, -8.069, -15.474], [-3.794, -3.882, -15.329], [-9.778, -9.85, -15.142], [-6.092, -4.42, -14.37], [-4.05, -10.316, -14.358], [-4.174, -6.03, -14.279], [-6.08, -0.075, -14.228], [-7.937, -6.005, -14.147], [-8.046, -1.803, -14.131], [-6.004, -12.014, -14.016], [-6.047, -7.734, -13.961], [-3.878, -1.729, -13.664], [-8.187, -8.568, -12.997], [-8.138, -11.112, -12.853], [-3.892, -8.366, -12.813], [-8.07, -3.801, -12.79], [-4.028, -4.074, -12.678], [-11.964, -11.93, -12.542], [-6.045, -8.056, -11.475], [-9.996, -8.035, -11.382], [-2.081, -0.002, -11.378], [-1.988, -4.069, -11.335], [-6.065, -3.991, -11.306], [-9.924, -11.983, -11.238], [-6.041, -6.056, -9.984], [-6.037, -10.015, -9.963], [-2.031, -2.032, -9.949], [-10.018, -6.058, -9.919], [-5.982, -1.996, -9.886], [-10.041, -9.967, -9.858], [-4.03, -6.043, -8.556], [-8.037, -1.983, -8.548], [-8.014, -6.042, -8.523], [-4.048, -10.017, -8.518], [-8.012, -10.015, -8.5], [-3.991, -2.009, -8.489], [-8.025, -4.007, -7.114], [-4.022, -12.032, -7.096], [-4.01, -4.038, -7.095], [-4.024, -8.021, -7.086], [-8.021, -12.031, -7.078], [-8.02, -8.022, -7.065], [-10.041, -8.028, -5.667], [-1.999, -4.02, -5.678], [-6.016, -8.025, -5.654], [-6.022, -4.017, -5.679], [-10.04, -12.042, -5.674], [-6.016, -12.042, -5.662], [-10.037, -10.037, -4.256], [-2.007, -6.022, -4.256], [-6.022, -10.037, -4.256], [-6.022, -6.022, -4.256], [-6.022, -2.007, -4.256], [-2.007, -2.007, -4.256], [-8.029, -10.037, -2.844], [-8.029, -6.022, -2.844], [-4.015, -10.037, -2.844], [-4.015, -6.022, -2.844], [-4.015, -2.007, -2.844], [-8.029, -2.007, -2.844], [-8.029, -8.029, -1.422], [-8.029, -4.015, -1.422], [-4.015, -8.029, -1.422], [-4.015, -4.015, -1.422], [-8.029, -12.044, -1.422], [0.0, 0.0, -1.422], [-10.037, -8.029, 0.0], [-2.007, -4.015, 0.0], [-6.022, -8.029, 0.0], [-6.022, -4.015, 0.0], [-10.037, -12.044, 0.0], [-6.022, -12.044, 0.0], [-10.037, -10.037, 1.411], [-2.007, -6.022, 1.411], [-6.022, -10.037, 1.411], [-6.022, -6.022, 1.411], [-6.022, -2.007, 1.411], [-2.007, -2.007, 1.411], [-8.029, -10.037, 2.822], [-8.029, -6.022, 2.822], [-4.015, -10.037, 2.822], [-4.015, -6.022, 2.822], [-4.015, -2.007, 2.822], [-8.029, -2.007, 2.822], [-8.029, -8.029, 4.245], [-8.029, -4.015, 4.245], [-4.015, -8.029, 4.245], [-4.015, -4.015, 4.245], [-8.029, -12.044, 4.245], [0.0, 0.0, 4.245], [-10.03, -8.036, 5.698], [-1.996, -4.011, 5.672], [-6.024, -8.033, 5.689], [-6.037, -4.063, 5.667], [-10.044, -12.066, 5.668], [-6.013, -11.996, 5.679], [-6.103, -2.057, 7.03], [-1.954, -1.973, 7.032], [-10.068, -10.072, 7.087], [-6.049, -6.049, 7.114], [-10.018, -6.008, 7.103], [-5.974, -10.005, 7.133], [-4.039, -2.046, 8.318], [-4.034, -6.033, 8.511], [-8.025, -10.076, 8.52], [-8.032, -1.944, 8.547], [-3.995, -10.079, 8.587], [-8.019, -5.968, 8.606], [-3.496, -3.962, 9.706], [-8.789, -8.056, 9.712], [-3.448, -8.056, 9.812], [-4.127, -0.164, 9.833], [-8.4, -3.836, 10.016], [-11.973, -12.046, 10.116], [-8.083, -10.178, 11.227], [-8.203, -6.058, 11.272], [-2.149, -0.071, 11.382], [-3.871, -6.052, 11.48], [-2.126, -4.12, 11.518], [-5.889, -0.054, 11.534], [-3.98, -1.809, 11.647], [-10.027, -7.796, 11.701], [-6.33, -2.3, 12.279], [-4.359, -8.267, 12.425], [-8.017, -3.978, 12.685], [-7.82, -8.179, 12.683], [-6.226, -5.906, 12.705], [-10.126, -10.052, 12.736], [-4.179, -4.025, 12.749], [-4.221, -11.908, 12.756], [-6.06, -10.029, 12.801], [-1.898, -2.109, 12.896], [-7.802, -11.752, 13.214], [-9.788, -5.768, 13.234], [-6.139, -0.16, 14.097], [-4.155, -6.208, 14.098], [-10.249, -8.073, 14.151], [-4.217, -2.045, 14.201], [-7.942, -1.994, 14.311], [-5.996, -8.013, 14.319], [-4.077, -9.867, 14.376], [-6.083, -3.845, 14.377], [-8.42, -4.288, 15.215], [-6.414, -10.309, 15.269], [-2.286, -1.888, 15.653], [-8.304, -7.898, 15.578], [-6.165, -6.034, 15.63], [-0.124, -0.024, 15.648], [-4.139, -0.003, 15.673], [-2.121, -6.035, 15.66], [-9.996, -10.184, 15.663], [-3.972, -4.181, 15.666], [-3.87, -7.792, 16.034], [-5.876, -1.763, 16.041], [-8.209, -2.24, 16.924], [-6.224, -8.238, 16.902], [-6.302, -4.073, 16.98], [-4.298, -10.092, 16.983], [-8.08, -10.042, 17.169], [-2.034, -4.023, 17.161], [-6.142, -11.891, 17.236], [-8.155, -5.854, 17.237], [-2.487, -6.31, 18.111], [-4.475, -0.309, 18.116], [-4.366, -3.938, 18.474], [-10.412, -9.939, 18.484], [-8.255, -8.052, 18.452], [-2.173, -2.059, 18.51], [-6.212, -2.064, 18.488], [-4.228, -8.069, 18.485], [-8.055, -0.198, 18.525], [-6.06, -6.214, 18.529], [-5.972, -9.806, 18.876], [-7.949, -3.796, 18.929]]}, "structure_relaxed_in_r2scan": {"lattice_angstrom": [[-8.029, 0.0, 0.0], [-4.015, -12.044, 0.0], [-0.208, 3.984, 36.928]], "species": ["Cu", "Cu", "Cu", "Cu", "Cu", "Cu", "Cu", "Cu", "Al", "Al", "Al", "Al", "Cu", "Al", "Al", "Al", "Cu", "Al", "Al", "Al", "Cu", "Cu", "Cu", "Cu", "Cu", "Cu", "Cu", "Cu", "Ga", "Ga", "Ga", "Ga", "Ga", "Ga", "Ga", "As", "As", "As", "As", "As", "As", "Al", "Al", "Al", "Al", "Al", "Al", "As", "As", "As", "As", "As", "As", "Ga", "Ga", "Ga", "Ga", "Ga", "Ga", "As", "As", "As", "As", "As", "As", "Al", "Al", "Al", "Al", "Al", "Al", "As", "As", "As", "As", "As", "As", "Ga", "Ga", "Ga", "Ga", "Ga", "Ga", "As", "As", "As", "As", "As", "As", "Al", "Al", "Al", "Al", "Al", "Al", "As", "As", "As", "As", "As", "As", "Ga", "Ga", "Ga", "Ga", "Ga", "Ga", "As", "As", "As", "As", "As", "As", "Al", "Al", "Al", "Al", "Al", "Al", "As", "As", "As", "As", "As", "As", "Ga", "Ga", "Ga", "Ga", "Ga", "Ga", "Cu", "Cu", "Cu", "Cu", "Cu", "Cu", "Cu", "Cu", "Ga", "Al", "Cu", "Al", "Al", "Al", "Al", "Al", "Cu", "Al", "Al", "Al", "Cu", "Cu", "Cu", "Cu", "Cu", "Cu", "Cu", "Cu", "Al", "Al", "Al", "Al", "Al", "Al", "Cu", "Cu", "Al", "Al", "Al", "Al", "Cu", "Cu", "Cu", "Cu", "Cu", "Cu", "Cu", "Cu", "Al", "Al", "Al", "Al", "Al", "Al", "Cu", "Cu", "Al", "Al", "Al", "Al"], "cartesian_positions_angstrom": [[-4.054, -2.185, -17.155], [-10.049, -8.241, -17.152], [-2.075, -4.054, -17.116], [-8.11, -10.05, -17.079], [-3.908, -10.034, -16.916], [-5.918, -4.04, -16.917], [-3.955, -5.932, -16.91], [-10.026, -11.878, -16.882], [-6.268, -6.403, -16.012], [-0.334, -0.294, -16.007], [-3.841, -0.032, -15.644], [-6.174, -9.841, -15.535], [-2.1, -2.02, -15.571], [-8.254, -3.865, -15.523], [-6.053, -2.082, -15.545], [-9.917, -6.179, -15.502], [-8.098, -8.067, -15.483], [-3.964, -8.085, -15.493], [-3.785, -3.911, -15.364], [-9.796, -9.84, -15.176], [-6.062, -4.464, -14.399], [-4.032, -10.331, -14.348], [-4.154, -6.045, -14.278], [-6.106, -0.072, -14.288], [-7.932, -6.002, -14.152], [-8.068, -1.807, -14.149], [-5.988, -12.007, -14.036], [-6.05, -7.702, -13.956], [-3.898, -1.757, -13.692], [-8.179, -8.587, -12.998], [-8.161, -11.13, -12.865], [-3.9, -8.303, -12.826], [-8.028, -3.822, -12.801], [-4.04, -4.113, -12.696], [-11.939, -12.028, -12.533], [-6.048, -8.055, -11.457], [-9.99, -8.038, -11.387], [-2.081, 0.008, -11.376], [-1.981, -4.045, -11.362], [-6.056, -3.978, -11.28], [-9.914, -11.974, -11.194], [-6.038, -6.049, -9.99], [-6.041, -10.017, -9.973], [-2.029, -2.025, -9.965], [-10.017, -6.04, -9.949], [-5.971, -1.988, -9.868], [-10.045, -9.964, -9.848], [-4.022, -6.042, -8.554], [-8.039, -1.984, -8.538], [-8.017, -6.037, -8.524], [-4.056, -10.013, -8.505], [-8.01, -10.007, -8.488], [-3.977, -2.01, -8.472], [-8.025, -4.007, -7.12], [-4.026, -12.034, -7.099], [-4.007, -4.041, -7.098], [-4.025, -8.016, -7.089], [-8.02, -12.028, -7.082], [-8.019, -8.016, -7.069], [-10.042, -8.027, -5.669], [-1.998, -4.02, -5.677], [-6.017, -8.022, -5.654], [-6.022, -4.016, -5.68], [-10.041, -12.042, -5.676], [-6.018, -12.041, -5.66], [-10.037, -10.037, -4.256], [-2.007, -6.022, -4.256], [-6.022, -10.037, -4.256], [-6.022, -6.022, -4.256], [-6.022, -2.007, -4.256], [-2.007, -2.007, -4.256], [-8.029, -10.037, -2.844], [-8.029, -6.022, -2.844], [-4.015, -10.037, -2.844], [-4.015, -6.022, -2.844], [-4.015, -2.007, -2.844], [-8.029, -2.007, -2.844], [-8.029, -8.029, -1.422], [-8.029, -4.015, -1.422], [-4.015, -8.029, -1.422], [-4.015, -4.015, -1.422], [-8.029, -12.044, -1.422], [0.0, 0.0, -1.422], [-10.037, -8.029, 0.0], [-2.007, -4.015, 0.0], [-6.022, -8.029, 0.0], [-6.022, -4.015, 0.0], [-10.037, -12.044, 0.0], [-6.022, -12.044, 0.0], [-10.037, -10.037, 1.411], [-2.007, -6.022, 1.411], [-6.022, -10.037, 1.411], [-6.022, -6.022, 1.411], [-6.022, -2.007, 1.411], [-2.007, -2.007, 1.411], [-8.029, -10.037, 2.822], [-8.029, -6.022, 2.822], [-4.015, -10.037, 2.822], [-4.015, -6.022, 2.822], [-4.015, -2.007, 2.822], [-8.029, -2.007, 2.822], [-8.029, -8.029, 4.245], [-8.029, -4.015, 4.245], [-4.015, -8.029, 4.245], [-4.015, -4.015, 4.245], [-8.029, -12.044, 4.245], [0.0, 0.0, 4.245], [-10.034, -8.037, 5.694], [-1.995, -4.018, 5.659], [-6.027, -8.035, 5.678], [-6.039, -4.067, 5.653], [-10.046, -12.056, 5.658], [-6.015, -11.999, 5.674], [-6.105, -2.054, 7.02], [-1.956, -1.984, 7.038], [-10.075, -10.071, 7.111], [-6.052, -6.051, 7.113], [-10.023, -6.009, 7.114], [-5.987, -10.004, 7.141], [-4.051, -2.046, 8.296], [-4.042, -6.028, 8.502], [-8.034, -10.078, 8.526], [-8.024, -1.947, 8.536], [-4.01, -10.075, 8.596], [-8.018, -5.976, 8.595], [-3.531, -3.95, 9.712], [-8.77, -8.056, 9.746], [-3.483, -8.046, 9.832], [-4.035, -0.174, 9.823], [-8.394, -3.848, 10.008], [-12.023, -12.051, 10.113], [-8.076, -10.181, 11.232], [-8.212, -6.057, 11.271], [-2.167, -0.073, 11.398], [-3.898, -6.049, 11.489], [-2.135, -4.119, 11.494], [-5.898, -0.083, 11.54], [-3.997, -1.818, 11.658], [-10.053, -7.767, 11.708], [-6.33, -2.341, 12.258], [-4.374, -8.289, 12.416], [-8.035, -3.991, 12.692], [-7.835, -8.175, 12.688], [-6.224, -5.884, 12.694], [-10.124, -10.045, 12.715], [-4.174, -4.024, 12.769], [-4.213, -11.903, 12.751], [-6.063, -10.049, 12.799], [-1.902, -2.112, 12.906], [-7.811, -11.738, 13.216], [-9.806, -5.748, 13.235], [-6.12, -0.157, 14.108], [-4.141, -6.233, 14.087], [-10.242, -8.067, 14.154], [-4.215, -2.024, 14.184], [-7.937, -1.984, 14.283], [-6.008, -8.008, 14.306], [-4.079, -9.866, 14.357], [-6.102, -3.816, 14.382], [-8.418, -4.276, 15.215], [-6.409, -10.299, 15.266], [-2.282, -1.886, 15.673], [-8.298, -7.906, 15.579], [-6.164, -6.032, 15.622], [-0.113, -0.027, 15.66], [-4.134, 0.0, 15.682], [-2.123, -6.033, 15.661], [-9.991, -10.17, 15.662], [-3.976, -4.18, 15.652], [-3.874, -7.796, 16.026], [-5.873, -1.76, 16.039], [-8.174, -2.258, 16.938], [-6.208, -8.24, 16.903], [-6.284, -4.071, 16.978], [-4.276, -10.091, 16.997], [-8.074, -10.031, 17.174], [-2.032, -4.019, 17.141], [-6.146, -11.867, 17.215], [-8.156, -5.835, 17.233], [-2.473, -6.294, 18.112], [-4.45, -0.294, 18.122], [-4.351, -3.949, 18.478], [-10.384, -9.927, 18.48], [-8.234, -8.038, 18.457], [-2.161, -2.055, 18.497], [-6.185, -2.056, 18.484], [-4.204, -8.063, 18.473], [-8.042, -0.188, 18.515], [-6.038, -6.206, 18.513], [-5.956, -9.799, 18.87], [-7.928, -3.791, 18.934]]}}, {"contact_face": "(31-1)", "contact_strains_percent": [1.2, -0.5], "area_angstrom2": 96.7, "formula": "Al66As48Cu46Ga31", "electron_barrier_eV": 0.88, "hole_barrier_eV": 0.85, "interface_energy_J_per_m2": 1.05, "k_mesh": [4, 2, 1], "largest_force_eV_per_angstrom": 0.102, "relaxation_settled": true, "thickest_mixed_layer_angstrom": 0.0, "contact_atoms": 88, "contact_atoms_over_3.6_angstrom_from_the_semiconductors": 53, "structure_from_the_learned_potential": {"lattice_angstrom": [[-8.029, 0.0, 0.0], [-4.015, -12.044, 0.0], [2.262, 2.087, 36.87]], "species": ["Al", "Al", "Cu", "Cu", "Cu", "Cu", "Al", "Al", "Al", "Al", "Al", "Cu", "Cu", "Cu", "Al", "Cu", "Al", "Al", "Cu", "Cu", "Cu", "Al", "Al", "Cu", "Cu", "Cu", "Ga", "Ga", "Ga", "Ga", "Ga", "Ga", "Ga", "As", "As", "As", "As", "As", "As", "Al", "Al", "Al", "Al", "Al", "Al", "As", "As", "As", "As", "As", "As", "Ga", "Ga", "Ga", "Ga", "Ga", "Ga", "As", "As", "As", "As", "As", "As", "Al", "Al", "Al", "Al", "Al", "Al", "As", "As", "As", "As", "As", "As", "Ga", "Ga", "Ga", "Ga", "Ga", "Ga", "As", "As", "As", "As", "As", "As", "Al", "Al", "Al", "Al", "Al", "Al", "As", "As", "As", "As", "As", "As", "Ga", "Ga", "Ga", "Ga", "Ga", "Ga", "As", "As", "As", "As", "As", "As", "Al", "Al", "Al", "Al", "Al", "Al", "As", "As", "As", "As", "As", "As", "Ga", "Ga", "Ga", "Ga", "Ga", "Ga", "Cu", "Cu", "Cu", "Al", "Al", "Cu", "Cu", "Cu", "Al", "Al", "Al", "Al", "Cu", "Cu", "Cu", "Cu", "Al", "Al", "Al", "Al", "Cu", "Cu", "Cu", "Cu", "Al", "Al", "Cu", "Cu", "Al", "Al", "Al", "Al", "Cu", "Cu", "Cu", "Cu", "Al", "Al", "Al", "Al", "Cu", "Cu", "Al", "Al", "Cu", "Cu", "Cu", "Cu", "Al", "Al", "Al", "Al", "Cu", "Cu", "Cu", "Cu", "Al", "Al", "Al", "Al", "Cu", "Cu"], "cartesian_positions_angstrom": [[-8.1, -2.038, -17.062], [-10.156, -8.096, -17.062], [-4.026, -2.091, -17.032], [-6.029, -8.094, -17.042], [-8.118, -9.722, -16.735], [-6.103, -3.651, -16.75], [-8.304, -4.642, -16.122], [-3.721, -4.286, -15.959], [-5.787, -10.298, -15.936], [-10.214, -10.773, -15.919], [-7.923, -7.533, -15.594], [-6.034, -5.963, -15.636], [-2.093, -6.215, -15.564], [-3.932, -0.019, -15.529], [-5.889, -1.46, -15.448], [-0.14, -0.166, -15.498], [-4.309, -7.836, -15.272], [-2.288, -1.904, -15.217], [-10.0, -8.651, -14.633], [-7.962, -2.499, -14.595], [-3.987, -10.074, -14.243], [-8.028, -10.09, -14.176], [-6.02, -4.045, -14.174], [-1.902, -4.143, -14.165], [-4.065, -5.687, -13.99], [-6.037, -11.597, -13.872], [-8.044, -5.78, -13.732], [-4.043, -0.714, -12.958], [-7.962, -0.613, -12.927], [-3.906, -3.241, -12.892], [-3.996, -7.919, -12.769], [-8.052, -8.025, -12.7], [-8.002, -3.398, -12.392], [-5.995, -0.039, -11.526], [-1.997, -0.05, -11.449], [-6.003, -8.062, -11.341], [-2.079, -4.0, -11.327], [-10.066, -8.025, -11.297], [-5.885, -3.973, -11.266], [-10.042, -10.101, -9.999], [-6.014, -10.09, -9.974], [-6.013, -6.048, -9.93], [-2.023, -1.977, -9.913], [-5.998, -1.929, -9.913], [-2.026, -6.028, -9.892], [-8.034, -10.065, -8.568], [-4.007, -10.074, -8.557], [-8.025, -1.986, -8.525], [-8.026, -6.003, -8.531], [-4.027, -6.015, -8.5], [-4.012, -1.969, -8.488], [-8.03, -8.043, -7.124], [-4.01, -8.054, -7.109], [-8.024, -3.997, -7.096], [-8.029, 0.003, -7.085], [-4.016, -3.998, -7.084], [-8.025, -12.02, -7.072], [-10.031, -8.035, -5.683], [-2.002, -4.012, -5.671], [-6.024, -8.036, -5.686], [-6.023, -4.011, -5.668], [-10.038, -12.041, -5.664], [-6.016, -12.04, -5.662], [-10.037, -10.037, -4.256], [-2.007, -6.022, -4.256], [-6.022, -10.037, -4.256], [-6.022, -6.022, -4.256], [-6.022, -2.007, -4.256], [-2.007, -2.007, -4.256], [-8.029, -10.037, -2.844], [-8.029, -6.022, -2.844], [-4.015, -10.037, -2.844], [-4.015, -6.022, -2.844], [-4.015, -2.007, -2.844], [-8.029, -2.007, -2.844], [-8.029, -8.029, -1.422], [-8.029, -4.015, -1.422], [-4.015, -8.029, -1.422], [-4.015, -4.015, -1.422], [-8.029, -12.044, -1.422], [0.0, 0.0, -1.422], [-10.037, -8.029, 0.0], [-2.007, -4.015, 0.0], [-6.022, -8.029, 0.0], [-6.022, -4.015, 0.0], [-10.037, -12.044, 0.0], [-6.022, -12.044, 0.0], [-10.037, -10.037, 1.411], [-2.007, -6.022, 1.411], [-6.022, -10.037, 1.411], [-6.022, -6.022, 1.411], [-6.022, -2.007, 1.411], [-2.007, -2.007, 1.411], [-8.029, -10.037, 2.822], [-8.029, -6.022, 2.822], [-4.015, -10.037, 2.822], [-4.015, -6.022, 2.822], [-4.015, -2.007, 2.822], [-8.029, -2.007, 2.822], [-8.029, -8.029, 4.245], [-8.029, -4.015, 4.245], [-4.015, -8.029, 4.245], [-4.015, -4.015, 4.245], [-8.029, -12.044, 4.245], [0.0, 0.0, 4.245], [-10.036, -7.998, 5.708], [-2.005, -4.087, 5.661], [-6.019, -8.009, 5.7], [-6.022, -4.001, 5.681], [-10.038, -11.993, 5.668], [-6.022, -12.097, 5.675], [-6.065, -10.065, 7.03], [-6.007, -1.959, 7.03], [-2.018, -2.112, 7.041], [-10.076, -10.0, 7.099], [-5.968, -5.986, 7.142], [-2.006, -6.018, 7.185], [-8.024, -2.106, 8.432], [-4.017, -2.083, 8.437], [-4.08, -10.089, 8.486], [-8.045, -10.042, 8.484], [-7.985, -5.941, 8.613], [-4.001, -5.946, 8.669], [-7.329, -8.123, 9.758], [-3.681, -0.049, 9.741], [-4.725, -8.071, 9.786], [-0.49, -0.212, 9.808], [-7.384, -3.769, 10.144], [-4.751, -3.734, 10.173], [-3.85, -10.268, 10.996], [-1.992, -4.379, 11.06], [-3.995, -5.96, 11.18], [-10.068, -12.011, 11.24], [-8.262, -6.17, 11.244], [-6.1, -11.966, 11.491], [-4.118, -1.398, 11.758], [-6.093, -7.467, 11.763], [-1.717, -2.162, 12.287], [-3.709, -8.177, 12.362], [-8.187, -8.65, 12.466], [-6.14, -2.593, 12.51], [-3.889, -3.807, 12.586], [-8.088, -4.073, 12.586], [-5.863, -9.845, 12.719], [-10.141, -10.098, 12.786], [-5.799, -5.342, 13.014], [-4.245, -11.73, 13.044], [-7.854, -11.275, 13.094], [-2.326, -5.789, 13.047], [-7.944, -6.391, 13.784], [-5.925, -0.382, 13.804], [-7.996, -1.941, 14.097], [-9.988, -7.969, 14.145], [-3.92, -1.944, 14.159], [-5.959, -7.982, 14.175], [-3.981, -9.518, 14.53], [-1.962, -3.536, 14.415], [-7.635, -4.174, 15.128], [-9.659, -10.181, 15.238], [-6.097, -10.607, 15.266], [-4.098, -4.581, 15.198], [-9.839, -5.875, 15.531], [-11.84, -11.892, 15.554], [-4.017, -0.033, 15.601], [-6.02, -6.056, 15.565], [-3.743, -7.342, 15.894], [-1.725, -1.338, 15.852], [-6.212, -1.763, 15.869], [-8.207, -7.779, 15.903], [-5.86, -8.419, 16.674], [-3.851, -2.405, 16.641], [-1.877, -3.973, 16.951], [-3.884, -9.994, 17.007], [-7.904, -9.99, 17.012], [-5.897, -3.975, 16.951], [-9.937, -11.556, 17.328], [-7.932, -5.547, 17.287], [-5.586, -6.187, 18.067], [-3.558, -0.154, 18.08], [-8.042, -0.594, 18.078], [-10.052, -6.618, 18.052], [-7.775, -7.917, 18.406], [-5.768, -1.875, 18.337], [-1.938, -2.076, 18.392], [-3.949, -8.088, 18.433], [-9.705, -9.374, 18.778], [-7.697, -3.378, 18.683], [-4.138, -3.784, 18.737], [-6.147, -9.821, 18.794], [-3.798, -10.447, 19.514], [-1.792, -4.411, 19.481]]}, "structure_relaxed_in_r2scan": {"lattice_angstrom": [[-8.029, 0.0, 0.0], [-4.015, -12.044, 0.0], [2.245, 2.078, 36.897]], "species": ["Al", "Al", "Cu", "Cu", "Cu", "Cu", "Al", "Al", "Al", "Al", "Al", "Cu", "Cu", "Cu", "Al", "Cu", "Al", "Al", "Cu", "Cu", "Cu", "Al", "Al", "Cu", "Cu", "Cu", "Ga", "Ga", "Ga", "Ga", "Ga", "Ga", "Ga", "As", "As", "As", "As", "As", "As", "Al", "Al", "Al", "Al", "Al", "Al", "As", "As", "As", "As", "As", "As", "Ga", "Ga", "Ga", "Ga", "Ga", "Ga", "As", "As", "As", "As", "As", "As", "Al", "Al", "Al", "Al", "Al", "Al", "As", "As", "As", "As", "As", "As", "Ga", "Ga", "Ga", "Ga", "Ga", "Ga", "As", "As", "As", "As", "As", "As", "Al", "Al", "Al", "Al", "Al", "Al", "As", "As", "As", "As", "As", "As", "Ga", "Ga", "Ga", "Ga", "Ga", "Ga", "As", "As", "As", "As", "As", "As", "Al", "Al", "Al", "Al", "Al", "Al", "As", "As", "As", "As", "As", "As", "Ga", "Ga", "Ga", "Ga", "Ga", "Ga", "Cu", "Cu", "Cu", "Al", "Al", "Cu", "Cu", "Cu", "Al", "Al", "Al", "Al", "Cu", "Cu", "Cu", "Cu", "Al", "Al", "Al", "Al", "Cu", "Cu", "Cu", "Cu", "Al", "Al", "Cu", "Cu", "Al", "Al", "Al", "Al", "Cu", "Cu", "Cu", "Cu", "Al", "Al", "Al", "Al", "Cu", "Cu", "Al", "Al", "Cu", "Cu", "Cu", "Cu", "Al", "Al", "Al", "Al", "Cu", "Cu", "Cu", "Cu", "Al", "Al", "Al", "Al", "Cu", "Cu"], "cartesian_positions_angstrom": [[-8.088, -2.032, -17.062], [-10.156, -8.113, -17.089], [-4.033, -2.087, -17.048], [-6.023, -8.097, -17.081], [-8.094, -9.743, -16.777], [-6.062, -3.668, -16.778], [-8.281, -4.647, -16.148], [-3.687, -4.298, -16.035], [-5.783, -10.299, -15.955], [-10.212, -10.763, -15.917], [-7.922, -7.554, -15.631], [-6.032, -5.981, -15.678], [-2.096, -6.225, -15.627], [-3.944, -0.054, -15.542], [-5.902, -1.476, -15.45], [-0.127, -0.153, -15.524], [-4.312, -7.844, -15.301], [-2.275, -1.914, -15.25], [-10.023, -8.641, -14.636], [-7.979, -2.486, -14.564], [-4.004, -10.072, -14.23], [-8.03, -10.106, -14.206], [-5.992, -4.052, -14.23], [-1.897, -4.156, -14.275], [-4.046, -5.674, -14.051], [-6.043, -11.605, -13.893], [-8.04, -5.802, -13.76], [-4.028, -0.815, -12.98], [-7.955, -0.595, -12.938], [-3.914, -3.374, -12.825], [-4.028, -7.911, -12.792], [-8.062, -8.05, -12.709], [-8.033, -3.529, -12.418], [-5.979, -0.048, -11.536], [-1.983, -0.059, -11.44], [-6.013, -8.031, -11.335], [-2.089, -3.964, -11.198], [-10.088, -8.005, -11.313], [-5.923, -3.943, -11.194], [-10.048, -10.092, -10.025], [-6.008, -10.082, -10.0], [-6.024, -6.03, -9.908], [-2.02, -1.944, -9.865], [-6.004, -1.906, -9.882], [-2.032, -6.03, -9.876], [-8.034, -10.063, -8.579], [-4.008, -10.068, -8.558], [-8.024, -1.969, -8.486], [-8.034, -6.012, -8.502], [-4.033, -6.022, -8.477], [-4.016, -1.952, -8.455], [-8.033, -8.052, -7.126], [-4.012, -8.058, -7.106], [-8.027, -3.998, -7.091], [-8.031, 0.02, -7.074], [-4.02, -3.997, -7.082], [-8.029, -12.003, -7.064], [-10.033, -8.038, -5.681], [-2.006, -4.012, -5.67], [-6.026, -8.04, -5.686], [-6.025, -4.012, -5.664], [-10.04, -12.034, -5.656], [-6.02, -12.032, -5.656], [-10.037, -10.037, -4.256], [-2.007, -6.022, -4.256], [-6.022, -10.037, -4.256], [-6.022, -6.022, -4.256], [-6.022, -2.007, -4.256], [-2.007, -2.007, -4.256], [-8.029, -10.037, -2.844], [-8.029, -6.022, -2.844], [-4.015, -10.037, -2.844], [-4.015, -6.022, -2.844], [-4.015, -2.007, -2.844], [-8.029, -2.007, -2.844], [-8.029, -8.029, -1.422], [-8.029, -4.015, -1.422], [-4.015, -8.029, -1.422], [-4.015, -4.015, -1.422], [-8.029, -12.044, -1.422], [0.0, 0.0, -1.422], [-10.037, -8.029, 0.0], [-2.007, -4.015, 0.0], [-6.022, -8.029, 0.0], [-6.022, -4.015, 0.0], [-10.037, -12.044, 0.0], [-6.022, -12.044, 0.0], [-10.037, -10.037, 1.411], [-2.007, -6.022, 1.411], [-6.022, -10.037, 1.411], [-6.022, -6.022, 1.411], [-6.022, -2.007, 1.411], [-2.007, -2.007, 1.411], [-8.029, -10.037, 2.822], [-8.029, -6.022, 2.822], [-4.015, -10.037, 2.822], [-4.015, -6.022, 2.822], [-4.015, -2.007, 2.822], [-8.029, -2.007, 2.822], [-8.029, -8.029, 4.245], [-8.029, -4.015, 4.245], [-4.015, -8.029, 4.245], [-4.015, -4.015, 4.245], [-8.029, -12.044, 4.245], [0.0, 0.0, 4.245], [-10.034, -7.995, 5.7], [-2.004, -4.097, 5.646], [-6.023, -8.004, 5.683], [-6.022, -4.01, 5.657], [-10.038, -11.992, 5.659], [-6.024, -12.093, 5.662], [-6.064, -10.059, 7.038], [-6.013, -1.968, 7.024], [-2.013, -2.115, 7.031], [-10.06, -9.995, 7.105], [-5.979, -5.986, 7.135], [-2.003, -6.021, 7.196], [-8.024, -2.115, 8.419], [-4.015, -2.093, 8.407], [-4.067, -10.089, 8.468], [-8.04, -10.054, 8.507], [-7.975, -5.95, 8.598], [-4.016, -5.951, 8.631], [-7.311, -8.117, 9.779], [-3.662, -0.088, 9.731], [-4.716, -8.059, 9.787], [-0.446, -0.201, 9.786], [-7.352, -3.79, 10.124], [-4.729, -3.754, 10.145], [-3.882, -10.263, 11.027], [-1.988, -4.353, 11.106], [-3.977, -5.957, 11.184], [-10.07, -12.0, 11.246], [-8.278, -6.151, 11.257], [-6.077, -11.952, 11.479], [-4.107, -1.365, 11.781], [-6.069, -7.441, 11.762], [-1.738, -2.144, 12.312], [-3.701, -8.17, 12.358], [-8.176, -8.642, 12.47], [-6.129, -2.573, 12.506], [-3.896, -3.806, 12.591], [-8.068, -4.036, 12.584], [-5.868, -9.848, 12.732], [-10.126, -10.09, 12.788], [-5.813, -5.322, 13.007], [-4.258, -11.708, 13.068], [-7.842, -11.271, 13.107], [-2.321, -5.785, 13.052], [-7.967, -6.384, 13.81], [-5.939, -0.374, 13.818], [-7.999, -1.926, 14.102], [-9.992, -7.966, 14.14], [-3.905, -1.944, 14.169], [-5.961, -7.969, 14.16], [-3.97, -9.507, 14.526], [-1.939, -3.551, 14.389], [-7.644, -4.169, 15.132], [-9.675, -10.165, 15.255], [-6.083, -10.604, 15.288], [-4.088, -4.584, 15.196], [-9.856, -5.881, 15.541], [-11.837, -11.897, 15.565], [-4.022, -0.028, 15.6], [-6.019, -6.055, 15.56], [-3.748, -7.345, 15.921], [-1.737, -1.338, 15.859], [-6.202, -1.773, 15.862], [-8.221, -7.783, 15.911], [-5.885, -8.428, 16.665], [-3.878, -2.405, 16.668], [-1.881, -3.974, 16.943], [-3.887, -9.998, 17.019], [-7.918, -9.995, 17.022], [-5.901, -3.98, 16.936], [-9.923, -11.558, 17.333], [-7.92, -5.55, 17.274], [-5.596, -6.2, 18.053], [-3.572, -0.16, 18.089], [-8.045, -0.592, 18.082], [-10.055, -6.61, 18.042], [-7.775, -7.93, 18.417], [-5.778, -1.879, 18.348], [-1.936, -2.066, 18.355], [-3.947, -8.085, 18.43], [-9.723, -9.376, 18.794], [-7.718, -3.386, 18.678], [-4.15, -3.806, 18.721], [-6.149, -9.841, 18.782], [-3.826, -10.451, 19.541], [-1.828, -4.403, 19.5]]}}], "notes_on_the_results": {"notes": ["along (001) this ordered alloy is a stack of pure planes, and the search tried only three of each face's four endings, so which parent compound's layer meets the contact, and a surplus of up to a plane, may come from that limit or from only a slight preference"]}, "run_times": ["structure search with the learned potential PET-MAD, 8 runs (130 to 222 atoms): 672 to 1,606 s each on 16 vCPUs (AMD EPYC).", "r²SCAN relaxation in our DFT code, 3 runs (191 to 211 atoms): 302 to 404 s each on 16 vCPUs (AMD EPYC, Intel Xeon).", "r²SCAN single point in our DFT code (211 atoms): 770 s on 60 vCPUs (Intel Xeon).", "r²SCAN relaxation in our DFT code (222 atoms): 142 s on 60 vCPUs (AMD EPYC).", "r²SCAN single point in our DFT code, 2 runs (191 to 222 atoms): 201 to 214 s each on 60 vCPUs (Intel Xeon).", "r²SCAN single point in our DFT code (191 atoms): 291 s on 16 vCPUs (AMD EPYC)."]}